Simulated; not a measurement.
{"formula": "Ni4B3", "space_group": "Pnma", "property": "relaxed structure and ground state", "method": {"name": "revPBE", "program": "dft", "in_general": "The crystal is relaxed with density functional theory in a plane-wave PAW code, using revPBE, a GGA functional, with spin. DFT starts from a learned potential's guess (PET-MAD or PET-OMat) where that lies near the starting structure, and from the starting structure too where the guess goes far. A few collinear magnetic orders are tried wherever a moment survives, and the relaxation keeps the starting symmetry unless such an order lowers it. All this is at 0 K, for perfectly ordered crystals, without zero-point energy, spin–orbit coupling, a Hubbard U or long-range dispersion forces."}, "structure": {"cell": {"a": 12.026, "b": 3.013, "c": 6.617}, "sites": [["Ni", "4c", 0.0499, 0.25, 0.2512], ["Ni", "4c", 0.1234, 0.25, 0.6706], ["Ni", "4c", 0.2999, 0.25, 0.8822], ["Ni", "4c", 0.3514, 0.25, 0.4939], ["B", "4c", 0.0247, 0.25, 0.9386], ["B", "4c", 0.2428, 0.25, 0.1851], ["B", "4c", 0.4613, 0.25, 0.9784]], "relaxed_in": "revPBE", "starting_structure": "a measured one from the Crystallography Open Database", "before_relaxation": {"space_group": "Pnma", "cell": {"a": 11.954, "b": 2.982, "c": 6.568}, "sites": [["Ni", "4c", 0.0503, 0.25, 0.249], ["Ni", "4c", 0.1244, 0.25, 0.6675], ["Ni", "4c", 0.2998, 0.25, 0.8788], ["Ni", "4c", 0.3516, 0.25, 0.4912], ["B", "4c", 0.0315, 0.25, 0.9328], ["B", "4c", 0.2435, 0.25, 0.1792], ["B", "4c", 0.4644, 0.25, 0.9815]]}}, "values": {"volume_Å3_per_atom": 8.56, "density_g_per_cm3": 7.4, "formation_energy_eV_per_atom": -0.271, "band_gap_eV": 0.0, "magnetic_order": "none"}, "measured": ["Measured at an unlisted temperature: a = 11.954 Å, b = 2.982 Å and c = 6.568 Å (Acta Chemica Scandinavica, 1967; COD 1510943). The relaxed volume is 2.4% larger. In the measured cell, the relaxed fractional coordinates put every atom within 0.09 Å of its measured place. One B atom's 2 nearest B in the measured crystal lie at a mean of 1.89 Å, and in the relaxed one the same atoms lie at a mean of 1.81 Å. Either the calculation or the measurement may be at fault, since published coordinates are often much less sure than the cell."], "notes_on_the_results": {"notes": ["Relaxed Ni₄B₃: space group Pnma, 28 atoms in the primitive cell, 8.56 Å³ per atom, 7.40 g/cm³", "Neighbours: Ni1 has 7 B at 2.08 to 2.36 Å and 6 Ni (2 at 2.51, 2 at 2.56 and 2 at 2.62 Å). Ni2 has 6 B at 2.13 to 2.22 Å and 7 Ni at 2.54 to 2.63 Å. Ni3 has 4 B (1 at 2.04, 2 at 2.06 and 1 at 2.12 Å) and 8 Ni at 2.48 to 2.64 Å. Ni4 has 6 B at 2.13 to 2.43 Å and 7 Ni at 2.48 to 2.64 Å. B1 and B3 have 2 B at 1.79 to 1.81 Å (112 to 114° apart) and 7 Ni at 2.04 to 2.22 Å. B2 has 9 Ni at 2.06 to 2.43 Å.", "Formation energy: −0.271 eV per atom, from ferromagnetic fcc Ni (space group Fm-3m) and α-rhombohedral B (space group R-3m).", "Magnetism: no moments. No lower state came from starting with parallel or opposed spins.", "Band gap (revPBE): none, so it is a metal. The density of states at the Fermi level, averaged over about 0.1 eV, is 0.42 per eV per atom."]}, "run_times": {"this_calculation": ["The learned potential PET-OMat, first guess at the structure, which DFT may not use (28 atoms): 8 s on 4 vCPUs (Intel Xeon).", "revPBE single point, 3 runs (28 atoms): from 17 s (128 k-points, light settings) to 23 s (42 k-points, spin-polarised) on 4 vCPUs (AMD EPYC), summing to 57 s.", "revPBE single point, 11 runs: from 8 s (28 atoms, 128 k-points, spin-polarised, light settings) to 48 s (56 atoms, 80 k-points, spin-polarised, light settings) on 16 vCPUs, summing to 3.5 min.", "revPBE relaxation (28 atoms, 168 k-points, 6 steps): 51 s on 16 vCPUs (AMD EPYC).", "revPBE single point with band energies (28 atoms, 198 k-points, bands at 187 k-points): 19 s on 16 vCPUs (AMD EPYC).", "Together these used 79 vCPU-minutes."]}}